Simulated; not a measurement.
{"formula": "Sc3Mg13", "space_group": "Amm2", "property": "orbital make-up of the electronic states", "method": {"name": "r²SCAN, with Löwdin's projections of the states", "program": "our DFT code", "known_error": "In our tests on 61 crystals, our DFT code and VASP agreed within 0.05 eV on a centre and 1 point on a share nine times in ten, but another choice of orbitals often changes a share by 10 to 60% of itself, and typically moves a centre by 0.1 eV, or by 0.3 for an early metal's d and 0.7 for a metal's p."}, "notes": ["Our DFT code projects the states on free atoms' orbitals, made orthogonal by Löwdin's method, and our own script averages over energy, so counts and shares are approximate.", "A shell's centre is the mean energy of the middle 80% of its filled states, over all its element's atoms, and its marks are the means around their 10% and 90% points. Its count includes its share of the bonds, so a formally empty shell has one too.", "Energies are from the Fermi level, and states are counted down to −17 eV. A shell may have gaps between its marks, so its centre is a mean and needn't be a level. Weight in a distant band can pull a mark far out, and the centre too.", "Densities of states are of both spins, and are converged to about 5%, except beside narrow peaks and in dips. Those at the Fermi level are averaged over about 0.1 eV, so beside a steep edge they take in its tail.", "The d shell of Sc is wide enough to take in part of the neighbours' states, so its weight in the filled states and at the Fermi level can be too high."], "caution": "Some of these results are doubtful; see the notes after them.", "values": {"filled_shells": {"Sc 3d": {"electrons_per_atom": 2.2, "centre_eV": -0.94, "lower_mark_eV": -2.7, "upper_mark_eV": -0.1}}, "states_at_the_fermi_level_per_eV_per_atom": 0.66, "mean_states_per_eV_per_atom_in_ranges_from_the_fermi_level": {"−1.5 to 0 eV": 0.56, "−0.3 to 0 eV": 0.6, "0 to 0.3 eV": 0.58, "0 to 1.5 eV": 0.69}, "shares_at_the_fermi_level_percent": {"Sc 3d": 53, "the rest": 47}, "states_at_the_fermi_level_per_eV_per_atom_of_its_element": {"Sc 3d": 1.88}}, "structure": {"cell": {"a": 10.025, "b": 6.983, "c": 10.452}, "sites": [["Sc", "2a", 0, 0, 0], ["Sc", "4c", 0.241, 0, 0.2607], ["Mg", "2a", 0, 0, 0.4678], ["Mg", "2b", 0.5, 0, -0.0028], ["Mg", "2b", 0.5, 0, 0.4631], ["Mg", "4c", 0.2512, 0, 0.7913], ["Mg", "4d", 0, 0.226, 0.7335], ["Mg", "4e", 0.5, 0.2351, 0.7321], ["Mg", "8f", 0.2511, 0.2703, 0.0254]], "relaxed_in": "r²SCAN", "starting_structure": "a calculated one from the Alexandria database"}, "ground_state": {"method": "r²SCAN", "program": "our DFT code", "energy_above_hull_meV_per_atom": 10, "magnetic_order": "none"}, "notes_on_the_results": {"notes": ["Within 1.5 eV of the Fermi level the density of states, per eV and atom and averaged over about 0.1 eV, is highest (1.00) at +1.35 eV. Within 1.5 eV of the Fermi level it is lowest (0.41) at −1.40 eV.", "The rest of the states lies in shells that aren't named, such as most elements' outer s, or in no orbital, as between the atoms. At the Fermi level it is so large that the named shells are a poor description. Most metals' empty p shells aren't projected on, so their neighbours' counts and shares take in part of that weight.", "The remaining notes are on the crystal's structure and ground state.", "The crystal's relaxation moved far from the starting structure."]}, "run_times": {"this_property": ["Our DFT code, r²SCAN single point with density of states (16 atoms, 144 k-points, 1,008-point k-mesh for the density of states): 73 s on 16 vCPUs (AMD EPYC)."]}}